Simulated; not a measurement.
{"formula": "Mg3HfTi2N6", "space_group": "C2/m", "property": "spin–orbit splittings at the band edges", "method": {"name": "r²SCAN with spin–orbit coupling", "program": "dft", "known_error": "In our tests on 11 semiconductors with no atom heavier than tellurium, r²SCAN's split-off energies were typically 5% under the measured ones (in Carrier and Wei, arXiv:cond-mat/0403409), while its gaps are usually too narrow, and its spin splittings have had only one test against measurement (Sakano et al., arXiv:1205.3005)."}, "notes": ["The bands, and so the gap, were made self-consistent with spin–orbit coupling, with no atom moved.", "The crystal has an inversion, which with time reversal keeps every level twofold, so no band's spins are split.", "Coordinates of k are in the reciprocal axes of the conventional cell."], "values": {"r²SCAN_gap_without_the_coupling_eV": 0.86, "r²SCAN_gap_with_the_coupling_eV": 0.84, "valence_top_at": "Γ", "conduction_bottom_at": "zone-boundary point k = (0, 1, 0)", "valence_spin_splitting_meV": 0, "valence_spin_splitting_coefficient_α_eV_Å": 0, "conduction_spin_splitting_meV": 0, "conduction_spin_splitting_coefficient_α_eV_Å": 0}, "structure": {"cell": {"a": 5.317, "b": 9.214, "c": 5.332, "beta": 109.37}, "sites": [["Mg", "2a", 0, 0, 0], ["Mg", "4g", 0, 0.3308, 0], ["Hf", "2d", 0, 0.5, 0.5], ["Ti", "4h", 0, 0.1667, 0.5], ["N", "4i", 0.2351, 0, 0.7334], ["N", "8j", 0.2484, 0.3287, 0.7314]], "relaxed_in": "r²SCAN", "starting_structure": "a calculated one from the Alexandria database"}, "ground_state": {"method": "r²SCAN", "program": "dft", "energy_above_hull_meV_per_atom": 21, "magnetic_order": "none"}, "notes_on_the_results": {"notes": ["Without the coupling, the valence edge at Γ has three levels within 234 meV. With it, the second pair of levels there lies 35 meV lower than the first, and the third 252 meV lower. The closest fit to one threefold level has a split-off energy of 55 meV. That doesn't count as a value, since unrelated levels can fit an energy so far under their spread by chance.", "Without the coupling, the conduction edge isn't a threefold level that lies clear of the other bands, so it gets no split-off energy.", "The remaining notes are on the crystal's structure and ground state.", "At its size, the gap in r²SCAN is typically 20 to 40% too narrow, by our tests, and can be under half the real one."]}, "run_times": {"this_property": ["r²SCAN+SOC single point with band energies (12 atoms, 5×5×5 k-mesh, with a search for the band edges over many further k-points): 9 s on 16 vCPUs (AMD EPYC)."]}}